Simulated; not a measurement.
{"formula": "Ti4BBi2", "space_group": "I4/mcm", "property": "altermagnetism and spin splitting", "method": {"name": "r²SCAN", "program": "dft", "known_error": "Its classing of a given order agreed with a second analysis for all 137 antiferromagnets in our tests, so it is as sure as the calculated order and structure."}, "notes": ["The values leave out spin–orbit coupling."], "caution": "The crystal's structure or ground state is in some doubt; see the notes after the results.", "structure": {"cell": {"a": 10.391, "c": 4.806}, "sites": [["Ti", "16k", 0.0732, 0.184, 0], ["B", "4a", 0, 0, 0.25], ["Bi", "8h", 0.1426, 0.6426, 0]], "relaxed_in": "r²SCAN", "starting_structure": "a calculated one from the Alexandria database"}, "values": {"is_altermagnet": false, "largest_spin_moment_within_a_sphere_μB": 0.43, "best_other_order_less_best_altermagnet_meV_per_magnetic_atom": -11}, "ground_state": {"method": "r²SCAN", "program": "dft", "energy_above_hull_meV_per_atom": 15, "magnetic_order": "antiferromagnetic", "kind_of_order_is_decided_in_this_method": false}, "notes_on_the_results": {"notes": ["In the calculated order, spins are parallel out to 2.91 Å, and opposed in all of the Ti–Ti pairs at 3.57 Å and in none at 4.11 Å. The real crystal's pattern can be another.", "It isn't an altermagnet, since a translation takes one spin's atoms to the other's, which makes the two spins' bands the same at every k-point. Of the orders that were searched, the best altermagnet lies 11 meV per Ti higher. That compares the best order of each sort on the structure and k-points of the search's rougher runs, and so leaves out what each gains by relaxing.", "The remaining notes are on the crystal's structure and ground state.", "The crystal lies 15 meV per atom above another structure of this formula, one built by analogy with a form of Ti₄BeBi₂, in space group I4/m.", "The magnetic order is undecided, since the lowest states are too close to rank with confidence. DFT often gives a metal weak moments that the real one lacks, so this one's may not be real."]}}